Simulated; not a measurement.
{"series": "recombinative desorption, as the site's atoms change (reaction: I* + H* → HI(g); crystal: Ge; face: (001)-2×1; cover of the other sites: none; site: the two atoms of one dimer)", "what_changes": "the site's atoms", "about": "These values are gathered from the members' own records, and the series may have further members that aren't given here. A pair of members is compared in the methods that have both. The methods disagree on it if two put it in opposite orders, each by more than any stated margin, and it's otherwise too close to tell if one is within that margin. Signs are counted likewise. A percentage is null where the mean size is within the margin. Agreement between methods doesn't show that they're right.", "quantities": [{"quantity": "the largest rise on the whole way from the reactants to the products, any desorption included, in eV", "methods_and_checks": ["Plane-wave PAW DFT on slabs in the DFT code, with no zero-point terms. A learned potential proposed the structures, r²SCAN+rVV10 converged them, and any other method is a single point on those. This sort of step missed our check against measurements. Against 6 measured barriers to the desorption of H₂ from Si, Ge and diamond, and of HCl and HBr from Ge, with zero-point terms added and the lowest of our mechanisms for each, r²SCAN+rVV10 was off by 0.33 eV on average (15% of their mean size), and too high in 4. On the same structures the error was 0.34 eV (15%) in HSE06-D3(BJ), 0.43 eV (19%) in rev-vdW-DF2, 0.49 eV (21%) in RPBE. Of 8 differences over 0.3 eV between those cases, r²SCAN+rVV10 had the right sign in 8, and was off by 0.63 eV (39%) on average. Most of the references rest on desorption peaks with an assumed prefactor, and are uncertain by about 15%. The largest misses, on diamond, are each for one mechanism. RPBE has no dispersion term, so can put a state that dispersion binds, as it does a large adsorbed molecule, far too high. The methods' agreement is therefore also counted without it."], "members": [{"member": "at the two atoms of one dimer (Ge–I and Ge–H)", "note": "No saddle was found. Its own record lists a doubt.", "r²SCAN+rVV10": 2.24, "HSE06-D3(BJ)": 2.28, "rev-vdW-DF2": 1.86, "RPBE": 1.51}, {"member": "at the two atoms of one dimer (Ge–I and Sn–H)", "r²SCAN+rVV10": 1.9, "HSE06-D3(BJ)": 1.98, "rev-vdW-DF2": 1.54, "RPBE": 1.15}], "agreement": {"margin": 0.03, "all methods but RPBE": {"on_each_member's_sign": {"agree": 2, "disagree": 0}, "on_each_pair's_order": {"agree": 1, "disagree": 0}}, "all methods": {"on_each_member's_sign": {"agree": 2, "disagree": 0}, "on_each_pair's_order": {"agree": 1, "disagree": 0}}, "HSE06-D3(BJ) against r²SCAN+rVV10": {"on_each_member's_sign": {"agree": 2, "disagree": 0}, "on_each_pair's_order": {"agree": 1, "disagree": 0}, "mean_difference": 0.06, "mean_absolute_difference_as_percent_of_the_mean_size": 2.9, "mean_absolute_difference_in_changes_between_members_as_percent_of_their_mean_size": 11.8}, "rev-vdW-DF2 against r²SCAN+rVV10": {"on_each_member's_sign": {"agree": 2, "disagree": 0}, "on_each_pair's_order": {"agree": 1, "disagree": 0}, "mean_difference": -0.37, "mean_absolute_difference_as_percent_of_the_mean_size": 17.9, "mean_absolute_difference_in_changes_between_members_as_percent_of_their_mean_size": 5.9}, "RPBE against r²SCAN+rVV10": {"on_each_member's_sign": {"agree": 2, "disagree": 0}, "on_each_pair's_order": {"agree": 1, "disagree": 0}, "mean_difference": -0.74, "mean_absolute_difference_as_percent_of_the_mean_size": 35.7, "mean_absolute_difference_in_changes_between_members_as_percent_of_their_mean_size": 5.9}}}, {"quantity": "the reaction energy, in eV", "methods_and_checks": ["Plane-wave PAW DFT on slabs in the DFT code, with no zero-point terms. A learned potential proposed the structures, r²SCAN+rVV10 converged them, and any other method is a single point on those. This sort of step missed our check against measurements. Against 6 measured barriers to the desorption of H₂ from Si, Ge and diamond, and of HCl and HBr from Ge, with zero-point terms added and the lowest of our mechanisms for each, r²SCAN+rVV10 was off by 0.33 eV on average (15% of their mean size), and too high in 4. On the same structures the error was 0.34 eV (15%) in HSE06-D3(BJ), 0.43 eV (19%) in rev-vdW-DF2, 0.49 eV (21%) in RPBE. Of 8 differences over 0.3 eV between those cases, r²SCAN+rVV10 had the right sign in 8, and was off by 0.63 eV (39%) on average. Most of the references rest on desorption peaks with an assumed prefactor, and are uncertain by about 15%. The largest misses, on diamond, are each for one mechanism. RPBE has no dispersion term, so can put a state that dispersion binds, as it does a large adsorbed molecule, far too high. The methods' agreement is therefore also counted without it."], "members": [{"member": "at the two atoms of one dimer (Ge–I and Ge–H)", "note": "Its own record lists a doubt.", "r²SCAN+rVV10": 2.24, "HSE06-D3(BJ)": 2.28, "rev-vdW-DF2": 1.86, "RPBE": 1.51}, {"member": "at the two atoms of one dimer (Ge–I and Sn–H)", "r²SCAN+rVV10": 1.9, "HSE06-D3(BJ)": 1.98, "rev-vdW-DF2": 1.54, "RPBE": 1.14}], "agreement": {"margin": 0.03, "all methods but RPBE": {"on_each_member's_sign": {"agree": 2, "disagree": 0}, "on_each_pair's_order": {"agree": 1, "disagree": 0}}, "all methods": {"on_each_member's_sign": {"agree": 2, "disagree": 0}, "on_each_pair's_order": {"agree": 1, "disagree": 0}}, "HSE06-D3(BJ) against r²SCAN+rVV10": {"on_each_member's_sign": {"agree": 2, "disagree": 0}, "on_each_pair's_order": {"agree": 1, "disagree": 0}, "mean_difference": 0.06, "mean_absolute_difference_as_percent_of_the_mean_size": 2.9, "mean_absolute_difference_in_changes_between_members_as_percent_of_their_mean_size": 11.8}, "rev-vdW-DF2 against r²SCAN+rVV10": {"on_each_member's_sign": {"agree": 2, "disagree": 0}, "on_each_pair's_order": {"agree": 1, "disagree": 0}, "mean_difference": -0.37, "mean_absolute_difference_as_percent_of_the_mean_size": 17.9, "mean_absolute_difference_in_changes_between_members_as_percent_of_their_mean_size": 5.9}, "RPBE against r²SCAN+rVV10": {"on_each_member's_sign": {"agree": 2, "disagree": 0}, "on_each_pair's_order": {"agree": 1, "disagree": 0}, "mean_difference": -0.745, "mean_absolute_difference_as_percent_of_the_mean_size": 36.0, "mean_absolute_difference_in_changes_between_members_as_percent_of_their_mean_size": 8.8}}}]}